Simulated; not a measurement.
{"formula": "C4H4ClN3", "space_group": "P2_1/c", "property": "band gap", "method": {"name": "HSE06, without phonons or spin–orbit coupling, but for the values that name the coupling", "program": "dft", "known_error": "In our tests on crystals of molecules or rare-gas atoms, HSE06's gap was 2 to 4.6 eV narrower than our G₀W₀'s and 3.8 narrower than one measured band gap, though 0.3 above one edge of absorption."}, "notes": ["HSE06's band edges were sought on its k-mesh, at points where the ground state's bands lie at or near their edges, and where its own levels pointed to a narrower gap. So a place that symmetry doesn't fix is usually taken from those bands, and is only rough.", "Coordinates of k are in the reciprocal axes of the conventional cell."], "caution": "The crystal's structure or ground state is in some doubt; see the notes after the results.", "structure": {"cell": {"a": 3.675, "b": 11.541, "c": 12.757, "beta": 99.75}, "sites": [["C", "4e", 0.0359, 0.1848, 0.1081], ["C", "4e", 0.0694, 0.2202, 0.008], ["C", "4e", 0.2332, 0.1702, 0.4975], ["C", "4e", 0.2966, 0.1511, 0.6766], ["H", "4e", -0.0273, 0.1679, 0.9385], ["H", "4e", 0.0872, 0.6019, 0.3783], ["H", "4e", 0.2172, 0.1734, 0.3361], ["H", "4e", 0.4108, 0.0482, 0.4044], ["N", "4e", 0.1505, 0.251, 0.6967], ["N", "4e", 0.284, 0.1269, 0.4049], ["N", "4e", 0.3472, 0.1056, 0.5861], ["Cl", "4e", 0.4519, 0.0641, 0.788]], "relaxed_in": "r²SCAN+rVV10", "starting_structure": "a measured one from the Crystallography Open Database"}, "values": {"band_gap_eV": 4.61, "gap_type": "indirect", "valence_top_at": "near k = (0.05, 0, 0)", "conduction_bottom_at": "zone-boundary point k = (0.5, 0.5, 0)", "least_direct_gap_eV": 4.7, "least_direct_gap_at": "Γ", "band_gap_with_spin_orbit_eV": 4.61}, "ground_state": {"method": "r²SCAN+rVV10", "program": "dft", "energy_above_hull_meV_per_atom": 247, "band_gap_eV": 3.75, "magnetic_order": "none"}, "notes_on_the_results": {"notes": ["Spin–orbit coupling doesn't change the gap in r²SCAN on this structure, and so is taken not to change HSE06's.", "The remaining notes are on the crystal's structure and ground state.", "Its volume ends 6% smaller than in the measured structure from which it began. The calculation leaves out thermal and zero-point expansion.", "Learned potentials relaxed some other structures of this formula and put them higher, and DFT didn't calculate them, so one may still be lower."]}, "run_times": {"this_property": ["HSE06 single point with band energies (48 atoms, 12 k-points, bands at 8 k-points): 42 s on 16 vCPUs (Intel Xeon).", "r²SCAN single point, 2 runs (48 atoms): 7 s (24 k-points) and 12 s (90 k-points) on 16 vCPUs.", "r²SCAN single point with band energies, 3 runs (48 atoms, 24 k-points): from 9 s (bands at 44 k-points) to 29 s (bands at 75 k-points) on 16 vCPUs, summing to 47 s.", "r²SCAN+SOC single point with band energies (48 atoms, 24 k-points, with a search for the band edges over many further k-points): 29 s on 16 vCPUs (Intel Xeon).", "Together these used 37 vCPU-minutes.", "Of these, the runs added for a study of the band edges with spin–orbit coupling (methods run: r²SCAN, r²SCAN+SOC) used 25 vCPU-minutes.", "A calculation may also rest on runs that weren't added for it."]}}